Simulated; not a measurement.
{"formula": "Ba2MgAsP", "space_group": "Cmc2_1", "property": "lattice thermal conductivity", "of": {"temperature_K": 300}, "method": {"name": "the phonons' Boltzmann equation with three-phonon, four-phonon and isotope scattering, and wave-like tunnelling between branches, on forces from r²SCAN+rVV10", "program": "The DFT code, phono3py 4.13 and FourPhonon 1.3, with our own scripts for the force constants", "known_error": "In our test of r²SCAN near 300 K on 44 crystals that are bonded in three dimensions, it lay typically 13% above single crystals' measured values and 50% above polycrystals', and one in ten was off by a factor of 2."}, "notes": ["The crystal is taken as perfectly ordered, and any mixing of its elements on one kind of site, as in a solid solution, would usually lower the conductivity, and greatly if their masses differ widely.", "The conductivity is a mean over directions, for the perfect lattice as it is at 0 K, whether or not that survives to this temperature.", "The force constants were fitted to the forces in 142 randomly displaced supercells, with Born charges found by perturbation theory with r²SCAN.", "The strongest bonds set the cubic forces' share, which says little of a loosely held atom.", "The carriers' medians are weighted by the heat that each mode carries, and that of the free path needn't be the product of the other two. These medians follow whichever modes still carry the heat, so more scattering can raise them.", "The carriers' speed along a direction is only its part that way, and the figures that name no direction are of the mean.", "Branches are counted from the lowest at each wavevector.", "The phonons' mesh has 810 wavevectors, and a listed mode's share of the heat is that of all its equivalent wavevectors together. The modes nearest Γ also stand for the longer waves that the mesh misses, so their shares, and those of the lowest frequencies, depend on the mesh.", "Tunnelling between branches is in the conductivity, and is left out of the shares of the heat and of the medians.", "An element's sites are numbered in the order in which the structure lists them.", "Wavevectors q are in the reciprocal axes of the conventional cell. After ≡ comes the shortest equivalent one."], "caution": "The crystal's structure or ground state is in some doubt; see the notes after the results.", "structure": {"cell": {"a": 4.509, "b": 17.039, "c": 8.137}, "sites": [["Ba", "4a", 0, 0.0446, 0], ["Ba", "4a", 0, 0.2064, 0.3359], ["Mg", "4a", 0, 0.4058, 0.1432], ["As", "4a", 0, 0.4427, 0.8047], ["P", "4a", 0, 0.1666, 0.7128]], "relaxed_in": "r²SCAN+rVV10", "starting_structure": "a calculated one from the Open Quantum Materials Database"}, "values": {"conductivity_W_per_m_K": 2.5, "conductivity_by_axis_W_per_m_K": {"a": 3.5, "b": 1.7, "c": 2.2}, "isotopically_pure_conductivity_W_per_m_K": 2.5, "conductivity_in_100_nm_grains_W_per_m_K": 1.6, "conductivity_by_axis_within_one_100_nm_grain_W_per_m_K": {"a": 2.5, "b": 0.97, "c": 1.4}, "frequency_below_which_heat_is_carried_in_100_nm_grains_cm-1": {"50%": 47, "90%": 173}, "percent_of_heat_by_the_lowest_three_branches_in_100_nm_grains": 64, "lattice_thermal_diffusivity_mm2_per_s": 1.9, "isochoric_heat_capacity_MJ_per_m3_K": 1.26, "heat_carriers": {"median_free_path_nm": 42, "median_speed_km_per_s": 2.1, "median_lifetime_ps": 20, "percent_of_heat_capacity_that_carries_half_the_heat": 0.88}, "heat_carriers_along_the_best_direction": {"median_speed_km_per_s": 1.7, "median_lifetime_ps": 15, "percent_of_heat_capacity_that_carries_half_the_heat": 0.95}, "heat_carriers_along_the_worst_direction": {"median_speed_km_per_s": 1.7, "median_lifetime_ps": 25, "percent_of_heat_capacity_that_carries_half_the_heat": 0.2}, "frequency_below_which_heat_is_carried_cm-1": {"50%": 37, "90%": 134}, "percent_of_heat_by_frequency_cm-1": {"0 to 20": 16, "20 to 40": 41, "40 to 60": 19, "60 to 80": 8, "80 to 100": 4, "100 to 120": 1, "120 to 140": 1, "140 to 160": 1, "160 to 180": 3, "180 to 200": 1, "over 200": 4}, "percent_of_heat_by_branch": {"1": 25, "2": 23, "3": 28, "4": 3, "5": 2, "6": 1, "7 to 30": 18}, "modes_that_carry_the_most_heat": [{"branch": 3, "at": "q = (1/15, 0, 0)", "equivalent_wavevectors": 2, "frequency_cm-1": 21, "speed_km_per_s": 4.2, "lifetime_ps": 96, "percent_of_heat": 3.8}, {"branch": 3, "at": "q = (1/15, 0, 1/9)", "equivalent_wavevectors": 4, "frequency_cm-1": 29, "speed_km_per_s": 4.2, "lifetime_ps": 44, "percent_of_heat": 3.0}, {"branch": 3, "at": "q = (0, 1/3, 1/9)", "equivalent_wavevectors": 4, "frequency_cm-1": 31, "speed_km_per_s": 3.6, "lifetime_ps": 47, "percent_of_heat": 3.0}, {"branch": 3, "at": "q = (0, 0, 1/9)", "equivalent_wavevectors": 2, "frequency_cm-1": 17, "speed_km_per_s": 3.8, "lifetime_ps": 93, "percent_of_heat": 2.7}, {"branch": 2, "at": "q = (1/15, 1/3, 1/9)", "equivalent_wavevectors": 8, "frequency_cm-1": 22, "speed_km_per_s": 2.3, "lifetime_ps": 50, "percent_of_heat": 2.2}, {"branch": 3, "at": "q = (1/15, 1/3, 1/9)", "equivalent_wavevectors": 8, "frequency_cm-1": 38, "speed_km_per_s": 3.7, "lifetime_ps": 19, "percent_of_heat": 2.1}, {"branch": 1, "at": "q = (1/15, 0, 1/9)", "equivalent_wavevectors": 4, "frequency_cm-1": 15, "speed_km_per_s": 2.2, "lifetime_ps": 110, "percent_of_heat": 2.1}, {"branch": 3, "at": "q = (0, 1/3, 0)", "equivalent_wavevectors": 2, "frequency_cm-1": 24, "speed_km_per_s": 3.7, "lifetime_ps": 43, "percent_of_heat": 1.9}], "heat_capacity_weighted_anharmonic_linewidth_percent_of_frequency": 1.8, "cubic_forces_at_classical_thermal_displacements_percent_of_harmonic": 18, "four_phonon_percent_of_heat_carrying_phonons_scattering": 5, "tunnelling_percent_of_conductivity": 4}, "ground_state": {"method": "r²SCAN+rVV10", "program": "dft", "energy_above_hull_meV_per_atom": 1, "magnetic_order": "none"}, "notes_on_the_results": {"notes": ["The conductivity would be 5% higher without four-phonon scattering, and 1% lower in the relaxation-time approximation.", "Our own correction for the longest sound waves, which phono3py's mesh samples poorly, gives 12% of the conductivity.", "The grains' walls are taken to scatter every phonon. The conductivity in grains includes 0.09 W/(m K) of tunnelling, which was calculated again with the walls' scattering added to the modes' widths. The values by axis within one grain include tunnelling.", "Tunnelling isn't calculated again for the mean values without four-phonon scattering and with one isotope of each element, but is held at 0.09 W/(m K).", "By the fitted force constants, the lowest optical mode at Γ is 59 cm⁻¹, moving the atoms mostly along b, with 73% of its kinetic energy on Ba (38% on Ba2 and 35% on Ba1) and 23% on As; and the lowest mode of the waves that double the cell, at the zone-boundary point q = (1, 0, 0) ≡ (0, 1, 0), is 35 cm⁻¹, moving the atoms mostly along c, with 64% of its kinetic energy on Ba (49% on Ba1 and 15% on Ba2) and 27% on As. Under 40 cm⁻¹ the fit can be off by tens of cm⁻¹, and can hide a weak instability. A mode can be low because its atoms are heavy, so these shares needn't show which atom is held most loosely.", "A separate calculation of its harmonic spectrum, by frozen waves, found no imaginary mode at its own wavevectors.", "The remaining notes are on the crystal's structure and ground state.", "At its size, the gap in r²SCAN+rVV10 is typically 20 to 40% too narrow, by our tests, and can be under half the real one."]}, "run_times": {"this_property": ["Drawing of randomly displaced supercells: 1 s on 4 vCPUs (AMD EPYC).", "r²SCAN+rVV10 single point, 146 runs: from 7 s (30 atoms, 8 k-points) to 24 s (50 atoms, 8 k-points) on 16 vCPUs (AMD EPYC), summing to 31 min.", "r²SCAN DFPT permittivity and Born charges with their ground state (10 atoms, 80 k-points, further k-points of its own for the field's response): 49 s on 16 vCPUs (AMD EPYC).", "phono3py and FourPhonon, phonon Boltzmann transport with three-phonon scattering and randomly sampled four-phonon processes, after a fit of force constants to given forces (10 atoms, 810 three-phonon q-points): 4.6 min on 16 vCPUs (AMD EPYC).", "Together these used 9.8 vCPU-hours."]}}